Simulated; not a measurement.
{"formula": "AgNb2PS10", "space_group": "C2/c", "property": "refractive index and optical absorption", "method": {"name": "r²SCAN+rVV10 by independent particles, moved to HSE06's gap, without excitons, local fields, phonons or spin–orbit coupling", "program": "dft", "known_error": "In our tests on 54 crystals with direct gaps over 1.2 eV, it missed the refractive index measured below the gap by 3% on average, while Abbe numbers were about a quarter too high, and absorption near the edge was often only half the measured."}, "notes": ["Local fields would lower the index and the absorption most for light polarised perpendicular to its layers. In our tests on four layered semiconductors, that index less the one within the layers was 0.2 to 0.6 too high, so a large birefringence may be half the real one, and a small one many times too small or of the wrong sign.", "The onsets share the error of HSE06's gap. In our tests on nine compounds of Cu with an early transition metal, HSE06 was usually too wide, by 0.3 eV on average, and in two such oxides of Ag it was within 0.25.", "Coordinates of k are in the reciprocal axes of the conventional cell.", "The remaining notes are on the crystal's structure and ground state.", "r²SCAN+rVV10 puts Cu's and Ag's filled d levels too high, so such a compound's gap is typically 0.6 to 1.1 eV too narrow, and can close."], "values": {"refractive_index_at_long_wavelengths": 2.62, "electronic_permittivity": 6.87, "refractive_index_at_589_nm": 2.84, "refractive_index_at_589_nm_by_polarisation": {"nearly perpendicular to the bc plane": 2.67, "along b": 2.8, "at 5° from c": 3.03}, "birefringence_at_long_wavelengths": 0.239, "birefringence_at_589_nm": 0.361, "abbe_number": null, "onset_of_direct_absorption_at_1_per_μm_eV": 2.48, "onset_above_band_gap_eV": 0.24, "onset_of_direct_absorption_at_10_per_μm_eV": 3.12, "direct_absorption_at_589_nm_per_μm": 0, "efficiency_of_an_ideal_solar_cell_0.5_μm_thick_by_direct_absorption_percent": 12.7}, "structure": {"cell": {"a": 24.162, "b": 7.727, "c": 12.95, "beta": 95.42}, "sites": [["Ag", "8f", 0.055, 0.0227, 0.0871], ["Nb", "8f", 0.1375, 0.4348, 0.2127], ["Nb", "8f", 0.1397, 0.4443, 0.5045], ["P", "8f", 0.0966, 0.109, 0.3605], ["S", "8f", 0.0418, 0.0842, 0.8748], ["S", "8f", 0.0626, 0.3836, 0.0646], ["S", "8f", 0.0647, 0.3572, 0.3483], ["S", "8f", 0.0656, 0.3709, 0.6262], ["S", "8f", 0.1364, 0.0913, 0.2268], ["S", "8f", 0.1522, 0.1144, 0.4895], ["S", "8f", 0.156, 0.344, 0.8586], ["S", "8f", 0.2106, 0.3582, 0.0987], ["S", "8f", 0.2105, 0.452, 0.3709], ["S", "8f", 0.2141, 0.3914, 0.6447]], "relaxed_in": "r²SCAN+rVV10", "starting_structure": "a calculated one from the Materials Project"}, "ground_state": {"method": "r²SCAN+rVV10", "program": "dft", "energy_above_hull_meV_per_atom": 0, "magnetic_order": "none"}, "notes_on_the_results": {"notes": ["Every transition is moved up by 0.69 eV, which makes the least direct gap 2.24 eV, as in HSE06. That is also its band gap.", "The transition across r²SCAN+rVV10's least direct gap, at the zone-boundary point k = (0.5, 0.5, 0), is forbidden or nearly so: its Kane energy 2|p|²/m is under 0.01 eV. The first transition at that point whose mean Kane energy is 1 eV or more lies 1.14 eV higher.", "Some polarisation reaches 1 per μm at 2.39 eV, and at 2.55 eV all of them do, a spread of 0.15 eV. The first polarisation lies at 20° from c and the last along b, 90° apart.", "Up to 9 eV, the mean ε₂, smoothed, has peaks of 8.9 at 5.6 eV and 7.7 at 7.5 eV.", "The mean index rises by 0.2493 from 656 to 486 nm, for an Abbe number of 7.4, which doesn't count, since the crystal absorbs at or near those wavelengths.", "Sunlight (AM1.5G) offers 9.9 mA/cm² above the band gap of 2.24 eV, of which a film 500 nm thick on a mirror, with no reflection at its front, absorbs 7.1. With only the radiative loss of a perfect absorber with that gap, a film's efficiency would be 12.7%."]}, "run_times": {"this_property": ["HSE06 single point with band energies (56 atoms, 6 k-points, bands at 4 k-points): 83 s on 32 vCPUs (AMD EPYC).", "r²SCAN+rVV10 single point with independent-particle optics, 2 runs (56 atoms, 16 k-points): 70 s (1 k-point for the optics, 131 empty bands) and 20 min (266 empty bands) on 16 vCPUs (AMD EPYC).", "Together these used 6.5 vCPU-hours."]}}